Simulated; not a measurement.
{"formula": "MgCdTe2", "space_group": "P3m1", "property": "effective masses", "method": {"name": "r²SCAN+rVV10 without spin–orbit coupling or phonons, as the bare bands' conductivity masses, averaged over each edge's carriers at 300 K", "program": "The DFT code and BoltzTraP2 26.3.1", "known_error": "In our tests against HSE06 with spin–orbit coupling, r²SCAN's mean masses were 8% off for the electrons of 12 semiconductors and 13% off for the holes of nine, which were mostly too light."}, "notes": ["A carrier's mass is the harmonic mean over directions.", "The distance to the next band is the least at one k-point, among the states within 0.1 eV of the edge.", "Spin–orbit coupling on its heavy atoms can change the masses markedly.", "Spin–orbit coupling splits a degenerate valence top, and can make the holes' density-of-states mass lighter.", "Coordinates of k are in the reciprocal axes of the conventional cell.", "The remaining notes are on the crystal's structure and ground state.", "The gap in r²SCAN+rVV10 is typically 20 to 30% too narrow, by our tests.", "With spin–orbit coupling a gap in r²SCAN+rVV10 is usually too narrow, so it needn't be nearer the real one than the gap without."], "caution": "The crystal's structure or ground state is in some doubt; see the notes after the results.", "structure": {"cell": {"a": 4.405, "c": 7.344}, "sites": [["Mg", "1a", 0, 0, 0], ["Cd", "1b", "1/3", "2/3", 0.4666], ["Te", "1b", "1/3", "2/3", 0.841], ["Te", "1c", "2/3", "1/3", 0.2866]], "relaxed_in": "r²SCAN+rVV10", "starting_structure": "a calculated one from the Alexandria database"}, "values": {"electron_mass_mₑ": 0.33, "electron_masses_by_direction_mₑ": {"in the ab plane": 0.29, "along c": 0.46}, "electron_density_of_states_mass_mₑ": 1.1, "effective_density_of_conduction_states_at_300_K_per_cm3": 3.1e+19, "conduction_bottom_at": "near k = (0.46, 0, 0.37)", "distance_to_the_next_conduction_band_eV": 1.6, "hole_mass_mₑ": 1.3, "hole_masses_by_direction_mₑ": {"in the ab plane": 1.4, "along c": 1.2}, "hole_density_of_states_mass_mₑ": 3.6, "effective_density_of_valence_states_at_300_K_per_cm3": 1.7e+20, "valence_top_at": "Γ", "distance_to_the_next_valence_band_eV": 0.0}, "ground_state": {"method": "r²SCAN+rVV10", "program": "dft", "energy_above_hull_meV_per_atom": 77, "magnetic_order": "none"}, "notes_on_the_results": {"notes": ["Two bands meet at the valence top.", "The remaining notes are on the crystal's structure and ground state.", "Another structure of this formula, one from the Materials Project in space group R3m, lies 75 meV per atom below the crystal."]}, "run_times": {"this_property": ["r²SCAN+rVV10 single point with band energies, 7 runs (4 atoms, 75 k-points): from 5 s (bands at 2 k-points) to 18 s (bands at 320 k-points) on 4 vCPUs (AMD EPYC), summing to 95 s.", "BoltzTraP2, band interpolation and Boltzmann transport (4 atoms, 5 bands, 778 irreducible k-points): 30 s on 4 vCPUs (AMD EPYC).", "Together these used 8.3 vCPU-minutes."]}}